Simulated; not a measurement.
{"formula": "Mg3PdAu", "space_group": "Cmcm", "property": "optical response and colour of a metal", "method": {"name": "r²SCAN", "program": "dft", "known_error": "In our tests on 21 metals, its reflectance near 633 nm missed the measured one by 4 percentage points in the median, but by 19 to 28 in copper, TiN and AuAl₂, and in an earlier test by 38 in VN."}, "notes": ["The spectrum is that of independent particles, without local fields or spin–orbit coupling. The free electrons' damping isn't calculated, but taken as 0.1 eV. The transitions between bands are smeared by 0.1 eV, and their lifetimes, which would smooth peaks and dips, are left out.", "A reflectance is a flat surface's at normal incidence, and the colour is that of its mirror reflection in daylight. They and ε are means over polarisations. The film is free-standing and has that mean ε, and the sunlight is AM1.5G. The sphere is far smaller than the wavelength, and a value for a range is a mean over photon energy.", "r²SCAN puts the filled d bands of Au too high, so any transitions from them begin too low, in a true metal by some tenths of an eV.", "The lowest plasmon is taken as the first energy at which ε₁ rises through zero with an ε₂ under 2, or under 5 if that zero is sharp. The strongest peak of energy loss can lie far higher. Over 8 eV ε₁ often grazes zero, so the plasmon can be many eV wide, and another zero could have counted. Its energy hasn't been tested against measurement."], "structure": {"cell": {"a": 4.7, "b": 15.806, "c": 4.699}, "sites": [["Mg", "4c", 0, 0.0604, 0.25], ["Mg", "4c", 0, 0.2494, 0.25], ["Mg", "4c", 0, 0.4375, 0.25], ["Pd", "4c", 0, 0.8505, 0.25], ["Au", "4c", 0, 0.6523, 0.25]], "relaxed_in": "r²SCAN", "starting_structure": "a calculated one from the Alexandria database"}, "values": {"unscreened_plasma_energy_of_free_electrons_eV": 6.77, "least_unscreened_plasma_energy_over_polarisations_eV": 5.65, "polarisation_of_plasmon_and_onset": "along c", "lowest_plasmon_eV": 8.28, "interband_onset_eV": null, "reflectance_percent": {"450 nm": 67, "550 nm": 70, "633 nm": 71, "650 nm": 72}, "permittivity_at_633_nm": {"ε1": -13, "ε2": 13}, "interband_ε2": {"0.5 eV": 103, "0.75 eV": 64, "1 eV": 28, "1.25 eV": 16, "1.5 eV": 11, "2 eV": 12, "3 eV": 6.5, "5 eV": 2.8}, "plasmonic_quality_−ε1/ε2_at_633_nm": 1.0, "colour_CIELAB": {"L*": 87, "a*": 0, "b*": 2, "C*": 2}, "sunlight_absorbed_by_an_opaque_piece_percent": 22, "daylight_through_a_10_nm_film_percent": 31, "width_of_hyperbolic_range_eV": 0.0, "absorption_of_a_small_sphere_in_water_um2_per_um3": {"400 to 700 nm": 20, "700 to 1350 nm": 2.7}, "mean_interband_ε2_from_800_to_2500_nm": 39}, "ground_state": {"method": "r²SCAN", "program": "dft", "energy_above_hull_meV_per_atom": 37, "magnetic_order": "none"}, "notes_on_the_results": {"notes": ["The free electrons' plasma energy is 6.77 eV (7.2 along a, 5.7 along b and 7.3 along c). The plasmon is given for light polarised along c, where the crystal conducts best. With the transitions between bands, the lowest plasmon lies at 8.28 eV, where that polarisation's ε₁ rises through zero and ε₂, with the free electrons' part, is 1.8.", "For light polarised along c, the ε₂ of the transitions between bands is already over 1 at 0.3 eV, the lowest energy that is looked at, so no onset is given. A clear window, in which it stays under 1 just above the plasmon, is looked for only where the plasmon lies under 5 eV.", "At 633 nm, depending on the polarisation, it reflects 72% along a, 68% along b and 72% along c, a contrast of 4 points.", "Between 0.5 and 5 eV, a small sphere of it in water absorbs with its most prominent peak at 4.92 eV, where its cross-section for each volume is 158 μm² per μm³ and ε is −3.2 + 2.7i for the polarisation that absorbs most. The sphere's plasmon needs ε₁ near −3.5 and a small ε₂."]}, "run_times": {"this_property": ["r²SCAN single point with independent-particle optics (10 atoms, 336 k-points, 168-point k-mesh for the optics, 132 bands, k·p interpolation between the k-points): 1.8 min on 4 vCPUs (AMD EPYC)."]}}